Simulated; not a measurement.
{"formula": "NaHgI", "space_group": "I4/mmm", "property": "relaxed structure and formation energy", "method": {"name": "r²SCAN+rVV10", "program": "our DFT code", "known_error": "On layered crystals in our tests, it missed measured formation enthalpies by 0.08 eV per atom and volumes by 1.9% on average. Its competing phases and elements may have used any of our builds. Put on one zero, their energies agreed within 0.13 meV per atom in nine of ten, but about one magnetic run in fifty ended in another state."}, "notes": ["A learned potential took the relaxation's first steps, and DFT finished it. No distortion of lower symmetry was looked for, except any that an order of spins or orbitals brings, so the crystal may be unstable against one.", "The values with spin–orbit coupling rest on a further run, with no atom moved. All the others leave it out. In our tests on six compounds, our DFT code and VASP differed by 0.01 eV per atom on average in the coupling's effect on the formation energy.", "The hull is built from a list of measured and predicted phases of these elements, in the same method. Most of those were relaxed by a learned potential and then loosely by DFT, which in a few left the potential's cell as it was.", "The states at the Fermi level are averaged over about 0.1 eV.", "The formation energy is relative to bcc Na, solid Hg and solid I₂.", "Our list of phases has no other structure of this formula, so none was compared."], "caution": "Some of these results are doubtful; see the notes after them.", "structure": {"cell": {"a": 4.418, "c": 19.352}, "sites": [["Na", "4e", 0, 0, 0.1673], ["Hg", "4c", 0, 0.5, 0], ["I", "4e", 0, 0, 0.3332]], "relaxed_in": "r²SCAN+rVV10", "before_relaxation": {"source": "a calculated one from the Alexandria database", "space_group": "C2/m", "cell": {"a": 6.399, "b": 6.422, "c": 10.644, "beta": 90.74}, "sites": [["Na", "4i", 0.2477, 0, 0.3586], ["Hg", "4e", 0.25, 0.25, 0], ["I", "4i", 0.2531, 0, 0.6598]]}}, "values": {"formation_energy_eV_per_atom": -0.878, "energy_above_hull_meV_per_atom": 103, "cohesive_energy_eV_per_atom": 1.99, "band_gap_eV": 0.0, "states_at_fermi_level_per_eV_per_atom": 0.06, "unenhanced_sommerfeld_coefficient_mJ_per_K2_per_mol_of_atoms": 0.15, "density_g_per_cm3": 6.16, "volume_Å3_per_atom": 31.47, "magnetic_order": "none", "formation_energy_with_spin_orbit_eV_per_atom": -0.856, "band_gap_with_spin_orbit_eV": 0.0, "states_at_fermi_level_with_spin_orbit_per_eV_per_atom": 0.07, "dimensions_of_bonding": 2, "is_polar": false, "nearest_neighbours_Å": {"Hg–Hg": 3.12, "Na–I": 3.12}, "neighbours": {"Na": "5 I (4 at 3.12 and 1 at 3.21 Å) [NaI₅ square pyramid]", "Hg": "4 Hg at 3.12 Å [square]", "I": "5 Na (4 at 3.12 and 1 at 3.21 Å) [INa₅ square pyramid]"}, "shortest_distances_of_other_pairs_Å": {"Na–Hg": 3.92}, "lowest_mixture_of_other_formulas": [{"formula": "NaI", "space_group": "Fm-3m", "share_of_atoms": 0.667, "formation_energy_eV_per_atom": -1.472, "structure_is_from": "the Materials Project"}, {"formula": "Hg", "share_of_atoms": 0.333}], "energy_above_that_mixture_meV_per_atom": 103}, "notes_on_the_results": {"notes": ["The crystal's relaxation moved far from the starting structure.", "The crystal's relaxation began in space group C2/m with 6 atoms in the primitive cell, and ended within 0.03 Å of the higher symmetry of space group I4/mmm.", "Through its 5 I, Na shares edges with 8 Na, and corners with 4 Na (Na–I–Na 180°). That count leaves out Hg.", "The strongest bonds, judged by their lengths, form layers, and the shortest contact between those is Hg–I at 3.91 Å.", "No lower state came from starting with parallel spins.", "Its electrons could fill whole bands, but these overlap the next by at least 1.64 eV."]}, "run_times": {"relaxation_and_ground_state": ["The learned potential PET-MAD, first guess at the structure, which DFT may not use (6 atoms): 12 s on 4 vCPUs (Intel Xeon).", "Our DFT code, r²SCAN+rVV10 single point, 2 runs (6 atoms): 20 s (180 k-points, light settings) and 36 s (50 k-points, spin-polarised) on 4 vCPUs (Intel Xeon).", "Our DFT code, r²SCAN+rVV10 single point, 2 runs (6 atoms, 180 k-points, spin-polarised, light settings): 6 to 11 s each on 16 vCPUs (Intel Xeon).", "Our DFT code, r²SCAN+rVV10 relaxation, 3 runs (6 atoms): from 17 s (180 k-points, 12 steps) to 21 s (484 k-points, 5 steps) on 16 vCPUs (Intel Xeon), summing to 57 s.", "Our DFT code, r²SCAN+rVV10 single point with band energies (6 atoms, 243 k-points, bands at 338 k-points): 11 s on 16 vCPUs (Intel Xeon).", "Our DFT code, r²SCAN+rVV10 single point with density of states (6 atoms, 147 k-points, 1,176-point k-mesh for the density of states): 8 s on 16 vCPUs (Intel Xeon).", "Our DFT code, r²SCAN+rVV10+SOC single point with density of states (6 atoms, 147 k-points, 1,176-point k-mesh for the density of states): 43 s on 16 vCPUs (Intel Xeon).", "Together these used 41 vCPU-minutes."]}}